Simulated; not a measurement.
{"formula": "CaCuAs2", "space_group": "Cmcm", "property": "electric field gradients and quadrupole couplings", "method": {"name": "r²SCAN", "program": "dft", "known_error": "In our tests on 74 crystals, 83 quadrupole couplings of various elements lay typically 10% from the measured ones, and within 25% four times in five, though small ones can be far off."}, "notes": ["The gradients are for atoms at rest. Vzz is the tensor's principal value of largest size. A coupling is the size of eQVzz/h, for the isotope's tabulated quadrupole moment Q (Stone, IAEA, INDC(NDS)-0833, 2021). A site's number counts its element's sites in the structure's order."], "caution": "Some of these results are doubtful; see the notes after them.", "values": {"sites": {"Ca": {"Vzz_1e21_V_per_m2": 1.24, "asymmetry": 0.1, "isotope": "43Ca", "quadrupole_coupling_size_MHz": 1.23, "highest_NQR_line_MHz": 0.262}, "Cu": {"Vzz_1e21_V_per_m2": 2.79, "asymmetry": 0.53, "Vzz_axis": "along c", "isotope": "63Cu", "quadrupole_coupling_size_MHz": 14.9, "highest_NQR_line_MHz": 7.77}, "As1": {"Vzz_1e21_V_per_m2": 26.6, "asymmetry": 0.11, "isotope": "75As", "quadrupole_coupling_size_MHz": 200, "highest_NQR_line_MHz": 100}, "As2": {"Vzz_1e21_V_per_m2": -17.9, "asymmetry": 0.61, "isotope": "75As", "quadrupole_coupling_size_MHz": 135, "highest_NQR_line_MHz": 71.6}}}, "structure": {"cell": {"a": 4.21, "b": 16.282, "c": 4.625}, "sites": [["Ca", "4c", 0, 0.1048, 0.25], ["Cu", "4c", 0, 0.3212, 0.25], ["As", "4c", 0, 0.467, 0.25], ["As", "4c", 0, 0.7451, 0.25]], "relaxed_in": "r²SCAN", "starting_structure": "a calculated one from the Alexandria database"}, "ground_state": {"method": "r²SCAN", "program": "dft", "energy_above_hull_meV_per_atom": 72, "magnetic_order": "none"}, "notes_on_the_results": {"notes": ["By Löwdin's projections, Cu's d orbitals hold 9.70 electrons, and dxy + dx²−y² − (dxz + dyz)/2 − dz² is +0.02, with z along the axis of Vzz. These counts move charge from anions to cations, so they compare only between sites with like neighbours, and to about 0.03 electron. A positive imbalance makes Vzz more positive, but uneven p orbitals, which aren't counted, often outweigh it.", "At Ca, As1 and As2, a coarser mesh of k-points may change the gradient by up to a quarter, or by 0.04 × 10²¹ V/m² where it is small.", "The remaining notes are on the crystal's structure and ground state.", "Another structure of this formula, one from Alexandria in space group Pnma, lies 43 meV per atom below the crystal."]}, "run_times": {"this_property": ["r²SCAN single point with electric field gradients, 2 runs (8 atoms): 6 s (1,120 k-points) and 45 s (2,688 k-points) on 16 vCPUs.", "r²SCAN single point (8 atoms, 540 k-points): 46 s on 4 vCPUs (Intel Xeon).", "Together these used 17 vCPU-minutes."]}}